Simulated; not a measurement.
{"material": "NiSb₂ on AlN(10-10)", "family": "contacts to nitride semiconductors", "design": {"semiconductor": "AlN", "face": "(10-10)", "contact": "NiSb2"}, "name": "NiSb₂ on AlN(10-10)", "semiconductor": "AlN", "semiconductor_face": "(10-10)", "contact": "NiSb2", "contact_structure": "relaxed from COD 9012553", "contact_space_group": "Pnnm", "spin": "none, so any magnetic order is left out", "terminating_element": null, "segregated_element": null, "method": "Periodic cells of alternating semiconductor and contact, each with two interfaces and its own orientation of the contact, which takes the strain. The learned potential PET-MAD chose each cell's endings and arrangement. Our DFT code then relaxed all but the semiconductor's middle in r²SCAN (PAW, 480 eV). A barrier joins r²SCAN's Fermi level to the bulk's HSE06 band edges through the electrostatic potential in that middle, with spin–orbit coupling in the valence edge. It and the interface energy are means of the cell's two interfaces. The interface energy is against the bulk semiconductor and the strained contact, whose strain energy is the learned potential's, at the chemical potentials given, which are in the middle of any range that is left free, and against the pure element for any added atoms. That with no reservoir has each cell at the potentials that favour it least, of those that the two crystals allow. A relaxation has settled once its forces are under 0.12 eV/Å and the next step promises under 0.03 eV, or once they are under 0.35 eV/Å and two steps have gained under 0.03 eV.", "check_against_measurements": {"summary": "This method failed its comparison with measurements on such contacts. Against published electron barriers of 13 contacts on GaN and AlN, it was 1.16 eV off (root mean square), though studies of n-type and p-type layers differ by more than that among themselves. Within one study, the difference between two contacts was 1.00 eV off, which is worse than the 0.42 eV of predicting none. AlGaN₂, BN, most compounds and interface energies are unchecked. That comparison came before the search was made to favour stoichiometric faces, and a rerun of most of its cases was still worse than predicting none. The calculated gaps of GaN and AlN are 3.15 and 5.61 eV, against a measured 3.43 (Liu et al., MRS Proceedings) and 6.02 (Physical Review B 82, 075208, 2010). So these values are this method's, and aren't known to be a real contact's.", "properties": {}}, "notes": ["every interface is clean and at 0 K; the search lets the outer 3 to 4 Å of each crystal mix, which for a reactive metal can take up most or all of the contact, as that may be only 11 Å thick", "the search is short and can miss the lowest arrangement, and the barriers have no image lowering or band bending", "the k-mesh is shifted to leave out the zone's centre, so states at a band's very edge aren't sampled; a negative barrier means that the Fermi level lies in the band, and its size is rough", "VASP supplied the band edges' small steps from the k-mesh to the true extrema, and the spin–orbit shift", "in choosing the cells, any more or less N than a stoichiometric face has was priced at whichever end of the semiconductor's range of chemical potentials favours it least"], "electron_barrier_eV": 2.82, "hole_barrier_eV": 2.78, "hse06_band_gap_eV": 5.61, "interface_energy_J_per_m2": 2.2, "interface_energy_with_no_reservoir_J_per_m2": 2.29, "values_are": "means over the cells", "cells_without_a_result": 0, "barrier_standard_error_eV": 0.19, "barrier_standard_error_is": "from the 0.27 eV by which such a contact's cells usually scatter", "chemical_potentials_against_the_elements_eV": {"Al": -1.63, "N": -1.63, "Ni": -0.29, "Sb": -0.15}, "cells": [{"contact_face": "(010)", "contact_strains_percent": [7.0, -4.2], "area_angstrom2": 61.8, "formula": "Al72N72Ni20Sb30", "electron_barrier_eV": 2.93, "hole_barrier_eV": 2.67, "interface_energy_J_per_m2": 2.1, "k_mesh": [6, 2, 1], "largest_force_eV_per_angstrom": 0.103, "relaxation_settled": true, "thickest_mixed_layer_angstrom": 0.0, "contact_atoms": 50, "contact_atoms_over_3.6_angstrom_from_the_semiconductors": 36, "structure_from_the_learned_potential": {"lattice_angstrom": [[0.0, 4.974, 0.0], [-12.424, 0.0, 0.0], [3.097, 0.122, 41.069]], "species": ["Ni", "Ni", "Ni", "Sb", "Sb", "Sb", "Sb", "Sb", "Sb", "Ni", "Ni", "Ni", "Ni", "N", "N", "N", "Al", "Al", "N", "Al", "Al", "Al", "Al", "N", "N", "Al", "Al", "N", "N", "N", "N", "Al", "Al", "N", "N", "Al", "Al", "N", "Al", "N", "N", "Al", "Al", "N", "Al", "Al", "N", "Al", "N", "Al", "N", "Al", "N", "Al", "N", "Al", "N", "Al", "N", "Al", "N", "Al", "N", "Al", "N", "Al", "N", "Al", "N", "Al", "N", "Al", "N", "Al", "N", "Al", "N", "Al", "N", "Al", "N", "Al", "N", "Al", "N", "Al", "N", "Al", "N", "Al", "N", "Al", "N", "Al", "N", "Al", "N", "Al", "N", "Al", "N", "Al", "N", "Al", "N", "Al", "N", "Al", "N", "Al", "N", "Al", "N", "Al", "N", "Al", "N", "Al", "N", "Al", "N", "Al", "N", "Al", "N", "Al", "Al", "N", "N", "Al", "Al", "N", "N", "Al", "Al", "Al", "N", "N", "N", "Al", "N", "N", "N", "N", "Al", "Al", "Al", "N", "Al", "Al", "Al", "Al", "Al", "N", "N", "N", "N", "Ni", "Ni", "Ni", "Ni", "Sb", "Sb", "Sb", "Sb", "Sb", "Sb", "Ni", "Ni", "Ni", "Sb", "Sb", "Sb", "Sb", "Sb", "Sb", "Ni", "Ni", "Ni", "Sb", "Sb", "Sb", "Sb", "Sb", "Sb", "Ni", "Ni", "Ni", "Sb", "Sb", "Sb", "Sb", "Sb", "Sb"], "cartesian_positions_angstrom": [[-6.208, 4.46, -15.786], [-10.357, 4.511, -15.727], [-2.056, 4.512, -15.726], [0.003, 3.175, -14.916], [-8.216, 3.069, -14.845], [-4.205, 3.073, -14.843], [-6.204, 0.875, -13.731], [-10.456, 0.816, -13.567], [-1.964, 0.815, -13.566], [-6.216, 3.329, -13.256], [-9.964, 3.291, -13.126], [-2.459, 3.291, -13.124], [-12.423, 2.097, -12.741], [-6.213, 3.098, -11.265], [-9.374, 3.102, -11.206], [-3.054, 3.1, -11.206], [-6.213, 4.935, -11.149], [-12.427, 4.992, -11.111], [-12.426, 3.136, -11.119], [-9.367, 4.932, -11.098], [-3.06, 4.93, -11.098], [-7.784, 2.504, -10.425], [-4.643, 2.503, -10.424], [-7.78, 0.608, -10.374], [-4.647, 0.607, -10.373], [-10.88, 2.508, -10.285], [-1.548, 2.508, -10.283], [-10.879, 0.618, -10.24], [-1.55, 0.617, -10.238], [-7.769, 3.082, -8.588], [-4.657, 3.081, -8.587], [-4.656, 4.98, -8.526], [-7.77, 4.981, -8.527], [-10.871, 3.088, -8.488], [-1.555, 3.088, -8.486], [-10.874, 4.977, -8.452], [-1.552, 4.977, -8.452], [-6.213, 0.599, -7.656], [-6.213, 2.505, -7.665], [-9.302, 0.601, -7.619], [-3.124, 0.6, -7.618], [-3.122, 2.501, -7.626], [-9.304, 2.502, -7.627], [-12.425, 0.602, -7.589], [-12.424, 2.498, -7.596], [-6.212, 0.015, -5.837], [-6.212, 3.085, -5.858], [-3.11, 0.012, -5.818], [-3.111, 3.087, -5.835], [0.0, 0.009, -5.802], [-0.0, 3.09, -5.816], [-9.313, 0.012, -5.819], [-9.313, 3.087, -5.835], [-7.765, 2.501, -4.931], [-7.765, 0.602, -4.931], [-4.659, 2.501, -4.931], [-4.659, 0.602, -4.931], [-1.553, 2.501, -4.931], [-1.553, 0.602, -4.931], [-10.871, 2.501, -4.931], [-10.871, 0.602, -4.931], [-4.659, 0.014, -3.138], [-4.659, 3.089, -3.138], [-1.553, 0.014, -3.138], [-1.553, 3.089, -3.138], [-10.871, 0.014, -3.138], [-10.871, 3.089, -3.138], [-7.765, 0.014, -3.138], [-7.765, 3.089, -3.138], [-6.212, 2.501, -2.242], [-6.212, 0.602, -2.242], [-3.106, 2.501, -2.242], [-3.106, 0.602, -2.242], [0.0, 2.501, -2.242], [0.0, 0.602, -2.242], [-9.318, 2.501, -2.242], [-9.318, 0.602, -2.242], [-3.106, 0.014, -0.448], [-3.106, 3.089, -0.448], [0.0, 0.014, -0.448], [0.0, 3.089, -0.448], [-9.318, 0.014, -0.448], [-9.318, 3.089, -0.448], [-6.212, 0.014, -0.448], [-6.212, 3.089, -0.448], [-4.659, 2.501, 0.448], [-4.659, 0.602, 0.448], [-1.553, 2.501, 0.448], [-1.553, 0.602, 0.448], [-10.871, 2.501, 0.448], [-10.871, 0.602, 0.448], [-7.765, 2.501, 0.448], [-7.765, 0.602, 0.448], [-1.553, 0.014, 2.242], [-1.553, 3.089, 2.242], [-10.871, 0.014, 2.242], [-10.871, 3.089, 2.242], [-7.765, 0.014, 2.242], [-7.765, 3.089, 2.242], [-4.659, 0.014, 2.242], [-4.659, 3.089, 2.242], [-3.106, 2.501, 3.138], [-3.106, 0.602, 3.138], [0.0, 2.501, 3.138], [0.0, 0.602, 3.138], [-9.318, 2.501, 3.138], [-9.318, 0.602, 3.138], [-6.212, 2.501, 3.138], [-6.212, 0.602, 3.138], [0.0, 0.014, 4.931], [0.0, 3.089, 4.931], [-9.318, 0.014, 4.931], [-9.318, 3.089, 4.931], [-6.212, 0.014, 4.931], [-6.212, 3.089, 4.931], [-3.106, 0.014, 4.931], [-3.106, 3.089, 4.931], [-1.555, 2.501, 5.828], [-1.557, 0.601, 5.843], [-10.871, 2.499, 5.813], [-10.872, 0.603, 5.827], [-7.764, 2.498, 5.813], [-7.764, 0.603, 5.827], [-4.656, 2.502, 5.828], [-4.655, 0.601, 5.843], [-10.87, 4.988, 7.615], [-7.763, 4.988, 7.616], [-10.872, 3.091, 7.604], [-7.761, 3.091, 7.604], [-4.648, 4.993, 7.64], [-1.562, 4.993, 7.64], [-4.648, 3.09, 7.635], [-1.562, 3.09, 7.635], [-9.316, 2.495, 8.472], [-12.415, 2.495, 8.484], [-6.217, 2.495, 8.483], [-9.317, 0.603, 8.513], [-0.0, 0.603, 8.52], [-6.21, 0.603, 8.521], [-3.104, 2.499, 8.53], [-3.105, 0.599, 8.588], [-9.315, 3.098, 10.26], [-12.409, 3.101, 10.29], [-6.222, 3.101, 10.29], [-12.419, 5.0, 10.323], [-6.214, 5.001, 10.324], [-9.316, 4.999, 10.321], [-3.104, 3.103, 10.382], [-3.104, 4.997, 10.431], [-1.525, 2.455, 11.118], [-4.683, 2.455, 11.118], [-7.783, 2.491, 11.151], [-10.848, 2.492, 11.153], [-10.866, 0.632, 11.181], [-7.768, 0.632, 11.182], [-4.686, 0.624, 11.23], [-1.524, 0.623, 11.23], [-11.189, 4.641, 12.82], [-7.446, 4.635, 12.82], [-1.157, 0.874, 13.2], [-5.057, 0.871, 13.201], [-9.319, 3.275, 13.627], [-5.456, 3.371, 13.646], [-0.752, 3.374, 13.648], [-3.106, 0.703, 14.791], [-7.29, 0.758, 14.996], [-11.346, 0.757, 14.999], [-1.011, 2.095, 15.785], [-5.2, 2.095, 15.783], [-9.319, 2.152, 15.87], [-7.243, 3.451, 16.762], [-11.395, 3.449, 16.764], [-3.107, 3.416, 16.605], [-5.172, 0.932, 18.07], [-9.32, 0.957, 18.125], [-1.045, 0.932, 18.071], [-7.241, 4.575, 19.016], [-11.397, 4.576, 19.017], [-3.107, 4.544, 18.935], [-5.169, 3.203, 19.849], [-9.319, 3.229, 19.886], [-1.045, 3.204, 19.85], [-7.246, 0.732, 21.288], [-11.393, 0.733, 21.289], [-3.108, 0.712, 21.239], [-5.176, 2.075, 22.146], [-9.32, 2.093, 22.151], [-1.04, 2.076, 22.147], [-7.243, 3.436, 23.063], [-11.399, 3.436, 23.064], [-3.109, 3.418, 23.014], [-5.192, 0.93, 24.421], [-9.322, 0.992, 24.41], [-1.029, 0.931, 24.423]]}, "structure_relaxed_in_r2scan": {"lattice_angstrom": [[0.0, 4.974, 0.0], [-12.424, 0.0, 0.0], [3.103, 0.101, 41.071]], "species": ["Ni", "Ni", "Ni", "Sb", "Sb", "Sb", "Sb", "Sb", "Sb", "Ni", "Ni", "Ni", "Ni", "N", "N", "N", "Al", "Al", "N", "Al", "Al", "Al", "Al", "N", "N", "Al", "Al", "N", "N", "N", "N", "Al", "Al", "N", "N", "Al", "Al", "N", "Al", "N", "N", "Al", "Al", "N", "Al", "Al", "N", "Al", "N", "Al", "N", "Al", "N", "Al", "N", "Al", "N", "Al", "N", "Al", "N", "Al", "N", "Al", "N", "Al", "N", "Al", "N", "Al", "N", "Al", "N", "Al", "N", "Al", "N", "Al", "N", "Al", "N", "Al", "N", "Al", "N", "Al", "N", "Al", "N", "Al", "N", "Al", "N", "Al", "N", "Al", "N", "Al", "N", "Al", "N", "Al", "N", "Al", "N", "Al", "N", "Al", "N", "Al", "N", "Al", "N", "Al", "N", "Al", "N", "Al", "N", "Al", "N", "Al", "N", "Al", "N", "Al", "Al", "N", "N", "Al", "Al", "N", "N", "Al", "Al", "Al", "N", "N", "N", "Al", "N", "N", "N", "N", "Al", "Al", "Al", "N", "Al", "Al", "Al", "Al", "Al", "N", "N", "N", "N", "Ni", "Ni", "Ni", "Ni", "Sb", "Sb", "Sb", "Sb", "Sb", "Sb", "Ni", "Ni", "Ni", "Sb", "Sb", "Sb", "Sb", "Sb", "Sb", "Ni", "Ni", "Ni", "Sb", "Sb", "Sb", "Sb", "Sb", "Sb", "Ni", "Ni", "Ni", "Sb", "Sb", "Sb", "Sb", "Sb", "Sb"], "cartesian_positions_angstrom": [[-6.211, 4.463, -15.803], [-10.364, 4.502, -15.73], [-2.057, 4.502, -15.729], [0.001, 3.183, -14.925], [-8.222, 3.098, -14.852], [-4.2, 3.097, -14.851], [-6.208, 0.852, -13.748], [-10.456, 0.814, -13.593], [-1.966, 0.814, -13.592], [-6.213, 3.295, -13.254], [-9.964, 3.282, -13.125], [-2.459, 3.282, -13.124], [-12.423, 2.09, -12.744], [-6.212, 3.115, -11.244], [-9.368, 3.116, -11.191], [-3.056, 3.116, -11.191], [-6.212, 4.946, -11.148], [-12.424, 5.001, -11.136], [-12.424, 3.144, -11.098], [-9.365, 4.942, -11.1], [-3.059, 4.942, -11.099], [-7.78, 2.514, -10.421], [-4.643, 2.514, -10.421], [-7.778, 0.617, -10.363], [-4.645, 0.617, -10.363], [-10.88, 2.514, -10.289], [-1.544, 2.514, -10.289], [-10.877, 0.623, -10.24], [-1.547, 0.623, -10.24], [-7.768, 3.085, -8.578], [-4.656, 3.085, -8.578], [-4.655, 4.982, -8.532], [-7.769, 4.982, -8.532], [-10.868, 3.091, -8.482], [-1.556, 3.091, -8.481], [-10.874, 4.98, -8.463], [-1.55, 4.98, -8.463], [-6.212, 0.6, -7.653], [-6.212, 2.506, -7.666], [-9.301, 0.602, -7.618], [-3.122, 0.602, -7.618], [-3.12, 2.502, -7.628], [-9.303, 2.502, -7.628], [-12.424, 0.605, -7.589], [-12.424, 2.501, -7.601], [-6.212, 0.015, -5.839], [-6.212, 3.085, -5.855], [-3.11, 0.012, -5.822], [-3.111, 3.088, -5.832], [-0.0, 0.01, -5.807], [-0.0, 3.091, -5.814], [-9.314, 0.012, -5.822], [-9.312, 3.088, -5.832], [-7.765, 2.501, -4.931], [-7.765, 0.602, -4.931], [-4.659, 2.501, -4.931], [-4.659, 0.602, -4.931], [-1.553, 2.501, -4.931], [-1.553, 0.602, -4.931], [-10.871, 2.501, -4.931], [-10.871, 0.602, -4.931], [-4.659, 0.014, -3.138], [-4.659, 3.089, -3.138], [-1.553, 0.014, -3.138], [-1.553, 3.089, -3.138], [-10.871, 0.014, -3.138], [-10.871, 3.089, -3.138], [-7.765, 0.014, -3.138], [-7.765, 3.089, -3.138], [-6.212, 2.501, -2.242], [-6.212, 0.602, -2.242], [-3.106, 2.501, -2.242], [-3.106, 0.602, -2.242], [0.0, 2.501, -2.242], [0.0, 0.602, -2.242], [-9.318, 2.501, -2.242], [-9.318, 0.602, -2.242], [-3.106, 0.014, -0.448], [-3.106, 3.089, -0.448], [0.0, 0.014, -0.448], [0.0, 3.089, -0.448], [-9.318, 0.014, -0.448], [-9.318, 3.089, -0.448], [-6.212, 0.014, -0.448], [-6.212, 3.089, -0.448], [-4.659, 2.501, 0.448], [-4.659, 0.602, 0.448], [-1.553, 2.501, 0.448], [-1.553, 0.602, 0.448], [-10.871, 2.501, 0.448], [-10.871, 0.602, 0.448], [-7.765, 2.501, 0.448], [-7.765, 0.602, 0.448], [-1.553, 0.014, 2.242], [-1.553, 3.089, 2.242], [-10.871, 0.014, 2.242], [-10.871, 3.089, 2.242], [-7.765, 0.014, 2.242], [-7.765, 3.089, 2.242], [-4.659, 0.014, 2.242], [-4.659, 3.089, 2.242], [-3.106, 2.501, 3.138], [-3.106, 0.602, 3.138], [0.0, 2.501, 3.138], [0.0, 0.602, 3.138], [-9.318, 2.501, 3.138], [-9.318, 0.602, 3.138], [-6.212, 2.501, 3.138], [-6.212, 0.602, 3.138], [0.0, 0.014, 4.931], [0.0, 3.089, 4.931], [-9.318, 0.014, 4.931], [-9.318, 3.089, 4.931], [-6.212, 0.014, 4.931], [-6.212, 3.089, 4.931], [-3.106, 0.014, 4.931], [-3.106, 3.089, 4.931], [-1.556, 2.502, 5.83], [-1.557, 0.602, 5.84], [-10.87, 2.499, 5.818], [-10.872, 0.603, 5.825], [-7.765, 2.499, 5.818], [-7.764, 0.603, 5.825], [-4.656, 2.502, 5.83], [-4.655, 0.602, 5.84], [-10.87, 4.99, 7.619], [-7.765, 4.99, 7.619], [-10.872, 3.092, 7.606], [-7.763, 3.092, 7.606], [-4.65, 4.994, 7.641], [-1.562, 4.994, 7.641], [-4.649, 3.091, 7.634], [-1.563, 3.091, 7.634], [-9.318, 2.497, 8.486], [-12.416, 2.497, 8.49], [-6.22, 2.497, 8.49], [-9.318, 0.604, 8.508], [-0.002, 0.605, 8.514], [-6.21, 0.605, 8.514], [-3.106, 2.501, 8.534], [-3.106, 0.602, 8.58], [-9.318, 3.105, 10.266], [-12.411, 3.108, 10.283], [-6.224, 3.108, 10.283], [-12.418, 5.008, 10.324], [-6.218, 5.008, 10.324], [-9.318, 5.003, 10.33], [-3.106, 3.115, 10.373], [-3.106, 5.011, 10.426], [-1.524, 2.47, 11.118], [-4.688, 2.47, 11.118], [-7.783, 2.498, 11.165], [-10.852, 2.498, 11.165], [-10.867, 0.641, 11.17], [-7.769, 0.641, 11.17], [-4.685, 0.642, 11.211], [-1.527, 0.642, 11.211], [-11.237, 4.616, 12.8], [-7.399, 4.616, 12.8], [-1.171, 0.844, 13.188], [-5.042, 0.844, 13.188], [-9.318, 3.33, 13.66], [-5.415, 3.362, 13.678], [-0.798, 3.362, 13.678], [-3.106, 0.701, 14.814], [-7.323, 0.749, 14.988], [-11.314, 0.749, 14.988], [-1.005, 2.058, 15.782], [-5.209, 2.058, 15.782], [-9.319, 2.141, 15.888], [-7.224, 3.434, 16.759], [-11.413, 3.434, 16.759], [-3.107, 3.391, 16.59], [-5.165, 0.918, 18.078], [-9.319, 0.95, 18.132], [-1.049, 0.918, 18.079], [-7.238, 4.568, 19.015], [-11.4, 4.568, 19.015], [-3.107, 4.53, 18.944], [-5.171, 3.208, 19.847], [-9.319, 3.233, 19.886], [-1.044, 3.209, 19.848], [-7.246, 0.738, 21.284], [-11.392, 0.738, 21.284], [-3.108, 0.724, 21.231], [-5.178, 2.067, 22.14], [-9.319, 2.081, 22.148], [-1.037, 2.067, 22.14], [-7.242, 3.426, 23.051], [-11.397, 3.426, 23.051], [-3.108, 3.412, 22.997], [-5.179, 0.93, 24.439], [-9.32, 0.964, 24.411], [-1.036, 0.929, 24.439]]}}, {"contact_face": "(001)", "contact_strains_percent": [-1.6, -4.2], "area_angstrom2": 30.9, "formula": "Al36N36Ni7Sb14", "electron_barrier_eV": 2.71, "hole_barrier_eV": 2.89, "interface_energy_J_per_m2": 2.29, "k_mesh": [6, 4, 1], "largest_force_eV_per_angstrom": 0.104, "relaxation_settled": true, "thickest_mixed_layer_angstrom": 0.0, "contact_atoms": 21, "contact_atoms_over_3.6_angstrom_from_the_semiconductors": 15, "structure_from_the_learned_potential": {"lattice_angstrom": [[0.0, 4.974, 0.0], [-6.212, 0.0, 0.0], [-1.556, 2.491, 38.452]], "species": ["Sb", "Ni", "Sb", "Sb", "Sb", "Ni", "N", "Al", "N", "Al", "Al", "N", "Al", "N", "N", "N", "Al", "Al", "N", "N", "Al", "Al", "Al", "N", "Al", "N", "Al", "N", "Al", "N", "Al", "N", "Al", "N", "Al", "N", "Al", "N", "Al", "N", "Al", "N", "Al", "N", "Al", "N", "Al", "N", "Al", "N", "Al", "N", "Al", "N", "Al", "N", "Al", "N", "Al", "N", "Al", "N", "Al", "Al", "N", "N", "Al", "Al", "N", "N", "N", "Al", "Al", "N", "Al", "N", "Al", "N", "Ni", "Sb", "Sb", "Sb", "Ni", "Sb", "Sb", "Ni", "Sb", "Sb", "Ni", "Sb", "Sb", "Ni", "Sb"], "cartesian_positions_angstrom": [[-0.57, 3.234, -15.249], [-2.84, 4.318, -15.256], [-5.076, 0.535, -15.169], [-1.854, 0.684, -13.424], [-3.654, 2.813, -13.289], [-5.951, 1.966, -13.111], [-0.006, 3.065, -11.32], [-0.01, 4.954, -11.217], [-3.133, 3.122, -11.184], [-3.054, 4.978, -11.075], [-1.523, 2.497, -10.358], [-4.658, 0.598, -10.346], [-4.711, 2.496, -10.339], [-1.512, 0.604, -10.243], [-4.67, 3.08, -8.547], [-1.553, 3.083, -8.551], [-4.665, 4.976, -8.5], [-1.54, 4.977, -8.464], [-3.112, 0.597, -7.626], [-6.201, 0.601, -7.608], [-3.108, 2.496, -7.634], [-0.004, 2.497, -7.622], [0.003, 0.012, -5.809], [-0.001, 3.088, -5.837], [-3.108, 0.013, -5.818], [-3.106, 3.088, -5.844], [-1.553, 2.501, -4.931], [-1.553, 0.602, -4.931], [-4.659, 2.501, -4.931], [-4.659, 0.602, -4.931], [-4.659, 0.014, -3.138], [-4.659, 3.089, -3.138], [-1.553, 0.014, -3.138], [-1.553, 3.089, -3.138], [0.0, 2.501, -2.242], [0.0, 0.602, -2.242], [-3.106, 2.501, -2.242], [-3.106, 0.602, -2.242], [-3.106, 0.014, -0.448], [-3.106, 3.089, -0.448], [0.0, 0.014, -0.448], [0.0, 3.089, -0.448], [-4.659, 2.501, 0.448], [-4.659, 0.602, 0.448], [-1.553, 2.501, 0.448], [-1.553, 0.602, 0.448], [-1.553, 0.014, 2.242], [-1.553, 3.089, 2.242], [-4.659, 0.014, 2.242], [-4.659, 3.089, 2.242], [-3.106, 2.501, 3.138], [-3.106, 0.602, 3.138], [0.0, 2.501, 3.138], [0.0, 0.602, 3.138], [0.0, 0.014, 4.931], [0.0, 3.089, 4.931], [-3.106, 0.014, 4.931], [-3.106, 3.089, 4.931], [-1.549, 2.5, 5.81], [-1.554, 0.603, 5.837], [-4.661, 2.501, 5.818], [-4.66, 0.602, 5.844], [-1.556, 4.986, 7.622], [-4.66, 4.985, 7.634], [-1.539, 3.09, 7.607], [-4.663, 3.086, 7.626], [-3.09, 2.493, 8.463], [-0.004, 2.492, 8.501], [-3.105, 0.6, 8.55], [-0.009, 0.596, 8.547], [-3.061, 3.095, 10.242], [-0.049, 4.986, 10.34], [-3.073, 4.988, 10.358], [-6.207, 3.088, 10.346], [-4.604, 2.495, 11.074], [-4.683, 0.639, 11.185], [-1.559, 2.471, 11.218], [-1.557, 0.582, 11.319], [-1.288, 4.451, 13.111], [-5.205, 0.325, 13.288], [-3.403, 3.17, 13.425], [-0.416, 3.023, 15.166], [-4.394, 1.83, 15.251], [-2.123, 0.748, 15.246], [-5.254, 0.472, 17.219], [-1.278, 4.335, 17.22], [-3.51, 3.199, 17.253], [-0.417, 2.959, 19.225], [-4.392, 1.838, 19.224], [-2.155, 0.71, 19.225], [-5.255, 0.474, 21.232], [-1.279, 4.337, 21.231], [-3.511, 3.201, 21.195]]}, "structure_relaxed_in_r2scan": {"lattice_angstrom": [[0.0, 4.974, 0.0], [-6.212, 0.0, 0.0], [-1.552, 2.489, 38.485]], "species": ["Sb", "Ni", "Sb", "Sb", "Sb", "Ni", "N", "Al", "N", "Al", "Al", "N", "Al", "N", "N", "N", "Al", "Al", "N", "N", "Al", "Al", "Al", "N", "Al", "N", "Al", "N", "Al", "N", "Al", "N", "Al", "N", "Al", "N", "Al", "N", "Al", "N", "Al", "N", "Al", "N", "Al", "N", "Al", "N", "Al", "N", "Al", "N", "Al", "N", "Al", "N", "Al", "N", "Al", "N", "Al", "N", "Al", "Al", "N", "N", "Al", "Al", "N", "N", "N", "Al", "Al", "N", "Al", "N", "Al", "N", "Ni", "Sb", "Sb", "Sb", "Ni", "Sb", "Sb", "Ni", "Sb", "Sb", "Ni", "Sb", "Sb", "Ni", "Sb"], "cartesian_positions_angstrom": [[-0.588, 3.23, -15.255], [-2.857, 4.316, -15.272], [-5.094, 0.509, -15.209], [-1.889, 0.673, -13.427], [-3.674, 2.768, -13.328], [-5.97, 1.926, -13.107], [-0.005, 3.097, -11.284], [0.007, 4.986, -11.25], [-3.144, 3.136, -11.203], [-3.05, 4.995, -11.092], [-1.53, 2.516, -10.382], [-4.649, 0.61, -10.32], [-4.708, 2.506, -10.354], [-1.504, 0.627, -10.242], [-4.667, 3.088, -8.537], [-1.557, 3.096, -8.546], [-4.661, 4.985, -8.516], [-1.536, 4.989, -8.485], [-3.107, 0.603, -7.618], [-6.198, 0.606, -7.603], [-3.108, 2.503, -7.644], [-0.006, 2.504, -7.635], [0.003, 0.013, -5.823], [-0.001, 3.089, -5.831], [-3.108, 0.014, -5.83], [-3.106, 3.088, -5.836], [-1.553, 2.501, -4.931], [-1.553, 0.602, -4.931], [-4.659, 2.501, -4.931], [-4.659, 0.602, -4.931], [-4.659, 0.014, -3.138], [-4.659, 3.089, -3.138], [-1.553, 0.014, -3.138], [-1.553, 3.089, -3.138], [0.0, 2.501, -2.242], [0.0, 0.602, -2.242], [-3.106, 2.501, -2.242], [-3.106, 0.602, -2.242], [-3.106, 0.014, -0.448], [-3.106, 3.089, -0.448], [0.0, 0.014, -0.448], [0.0, 3.089, -0.448], [-4.659, 2.501, 0.448], [-4.659, 0.602, 0.448], [-1.553, 2.501, 0.448], [-1.553, 0.602, 0.448], [-1.553, 0.014, 2.242], [-1.553, 3.089, 2.242], [-4.659, 0.014, 2.242], [-4.659, 3.089, 2.242], [-3.106, 2.501, 3.138], [-3.106, 0.602, 3.138], [0.0, 2.501, 3.138], [0.0, 0.602, 3.138], [0.0, 0.014, 4.931], [0.0, 3.089, 4.931], [-3.106, 0.014, 4.931], [-3.106, 3.089, 4.931], [-1.55, 2.5, 5.822], [-1.554, 0.602, 5.831], [-4.66, 2.5, 5.83], [-4.659, 0.601, 5.836], [-1.558, 4.989, 7.634], [-4.66, 4.988, 7.642], [-1.539, 3.091, 7.603], [-4.659, 3.088, 7.619], [-3.088, 2.5, 8.484], [-0.002, 2.496, 8.516], [-3.109, 0.607, 8.545], [-0.007, 0.599, 8.536], [-3.056, 3.111, 10.241], [-0.049, 4.991, 10.353], [-3.082, 5.0, 10.381], [-6.201, 3.094, 10.319], [-4.602, 2.506, 11.091], [-4.696, 0.647, 11.202], [-1.546, 2.497, 11.248], [-1.557, 0.608, 11.283], [-1.31, 4.411, 13.105], [-5.226, 0.28, 13.326], [-3.441, 3.159, 13.425], [-0.434, 2.996, 15.208], [-4.41, 1.829, 15.27], [-2.141, 0.743, 15.252], [-5.267, 0.469, 17.236], [-1.287, 4.334, 17.24], [-3.511, 3.188, 17.257], [-0.408, 2.954, 19.241], [-4.383, 1.83, 19.241], [-2.153, 0.708, 19.24], [-5.266, 0.47, 21.246], [-1.286, 4.336, 21.242], [-3.511, 3.189, 21.224]]}}], "notes_on_the_results": {"notes": ["the search could add or remove atoms at the chemical potentials given, as if from a reservoir, and the interface energy includes what that gained; had the two crystals been their only source, with pure elements left over, the same cells would give 2.29 J/m², or less if those elements reacted in turn"]}, "run_times": ["structure search with the learned potential PET-MAD, 2 runs (93 to 194 atoms): 470 to 668 s each on 16 vCPUs (Intel Xeon).", "r²SCAN relaxation in our DFT code, 2 runs (93 to 194 atoms): 97 to 380 s each on 16 vCPUs (Intel Xeon).", "r²SCAN single point in our DFT code (194 atoms): 1,360 s on 16 vCPUs (Intel Xeon).", "r²SCAN single point in our DFT code (93 atoms): 72 s on 16 vCPUs (Intel Xeon)."]}